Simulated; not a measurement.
{"material": "A free film of monoclinic (P2₁/c) Hf0.5Zr0.5O2 with (-111) faces, 6 layers of cations thick, at its crystal's own lattice, bare, doped with 1 × (1 Ge for Hf) in the cell", "series": ["A free film of a compound in the phase monoclinic (P2₁/c) with (-111) faces, 6 layers of cations thick, at its crystal's own lattice, bare, doped with 1 × (1 Ge for the host's cation) in the cell. What changes is the compound.", "A free film of monoclinic (P2₁/c) Hf0.5Zr0.5O2 with (-111) faces, 6 layers of cations thick, at its crystal's own lattice, bare, doped with 1 × (a dopant's neutral group) in the cell. What changes is the dopant.", "A free film of monoclinic (P2₁/c) Hf0.5Zr0.5O2 with (-111) faces, 6 layers of cations thick, at its crystal's own lattice, with both faces ended alike, doped with 1 × (1 Ge for Hf) in the cell. What changes is the ending.", "A free film of Hf0.5Zr0.5O2, 6 layers of cations thick, with 4 in each, at its crystal's own lattice, doped with 1 × (1 Ge for Hf) in the cell. What changes is the phase and its face."], "method": "Plane-wave PAW DFT in VASP 6.6.1, with static nuclei and a 600 eV cutoff, on a neutral periodic film of Zr12Hf11GeO48 with 14 Å of vacuum and a dipole correction. It was cut from the crystal's r²SCAN+rVV10 structure (indexed on a cell of 5.107, 5.209 and 5.268 Å at 90.0°, 99.2° and 90.0°), with a face of 6.726 × 7.295 Å at 63.6°. Hf and Zr fill alternate planes, which cross the film. Energies are on a 1×2 k-mesh that is shifted off Γ. Levels are on a 2×2 one with Γ, which can miss a band's edge, and so are HSE06's energies, as differences from r²SCAN+rVV10's. One-shot HSE06 is HSE06's energy and levels on r²SCAN+rVV10's orbitals, without self-consistency. There is no vibrational energy, substrate or electrode. The cell has 24 cation sites, 4 in each layer, so the dopants aren't dilute. At each depth the learned potential PET-MAD, with an electrostatic term of ours, searched their sites and surroundings, from the undoped film's r²SCAN+rVV10 structure. The dopants stay in the named layers of cations, or for an anion beside them, and anything that only balances their charge may lie about a layer further. The middle is only 2 layers under a face's, so it isn't the bulk. It is both central layers, which dopants may share, so the sign of the vacuum's step there can depend on which the search took. A dopant may also take a Zr's place, and that Zr then takes a nearby Hf's in its layer. r²SCAN+rVV10 relaxed the lowest few, with every atom free and steps from PET-MAD, and the other functionals' values are single points on the lowest that keeps the phase, or failing that the lowest. For the solution energy the undoped film takes up 1 cation of rutile GeO2 and gives off 1 cation of monoclinic HfO2. By our own mark, a doped film keeps its phase if the bonds of the half of its cations that lie furthest from the dopants are, as vectors, within 0.16 Å of the undoped film's on average.", "known_errors": ["r²SCAN+rVV10's segregation energies, against 4 estimated from annealed surfaces (Y in ZrO2 and Al2O3, Ca in MgO and Mg in Al2O3): 143% off on average (our mark is 50%), and 3 are too large in size; 4 of 4 have the right sign. This missed our marks. Their trends across dopants, and the solution energies, are unchecked.", "The crystals' ionisation energies in HSE06, one-shot or self-consistent, against 9 from photoemission on oxides and GaN: 7% off on average (our mark is 10%), and 3 are too large in size; the changes between them are 71% off (mark 50%), and 24 of 27 go the right way. This missed our marks.", "A search with twice the effort, from another seed, found a lower form, by over 0.05 eV a cell, in 3 of 35 of the dopants' depths that keep their phase. The largest gain was 1.05 eV a cell, or 70% of their mean solution energy.", "In PBEsol, Quantum ESPRESSO's energies for each area differ from VASP's by 1.1% on average, in 82 of our bare films.", "On average over the 306 of our bare Hf0.5Zr0.5O2 films that had both, one-shot HSE06 differs from self-consistent HSE06 by 0.2% in the energy for each area, +0.05 eV (+0.6%) in the ionisation energy and +0.13 eV (+2.4%) in the gap.", "A dopant's own empty level may be further off. One-shot gaps are wider than self-consistent ones by 10% in TiO2, 32% in CeO2, and within 5% of them in our other compounds that had both.", "A doped film often has several nearly tied forms, and which is lowest can change the vacuum's step by 1 eV, or as much as its whole size."], "thickness_at_the_crystal's_density_nm": 1.89, "segregation_energy_eV_per_Ge": {"about": "The film's energy with the dopants there, over that with them in its middle.", "in the top layer": {"r²SCAN+rVV10": -0.724, "r²SCAN": -0.603, "PBEsol": -0.546, "LDA": -0.544, "one-shot HSE06": -0.481, "methods_agree_on_the_sign": "yes"}, "in the second layer": {"r²SCAN+rVV10": -0.042, "r²SCAN": -0.032, "PBEsol": -0.032, "LDA": -0.043, "one-shot HSE06": -0.031, "methods_agree_on_the_sign": "yes"}}, "about_the_edges": "Against the vacuum beside each face. The film's own edges are its last filled and first empty levels, wherever in the film they lie.", "the_undoped_film's_own_edges_eV": {"r²SCAN+rVV10": {"top": {"ionisation_energy": 6.82, "electron_affinity": 2.87}, "bottom": {"ionisation_energy": 6.84, "electron_affinity": 2.89}, "gap": 3.95}, "one-shot HSE06": {"top": {"ionisation_energy": 7.57, "electron_affinity": 2.43}, "bottom": {"ionisation_energy": 7.59, "electron_affinity": 2.44}, "gap": 5.15}}, "about_the_sites": "Coordinations are Hoppe's effective ones, with their weighted bond lengths, and charges are Bader's.", "with_the_dopants": {"in the top layer": {"search": "PET-MAD relaxed 178 starts, of which 0 left the phase, and r²SCAN+rVV10 relaxed 1. Of PET-MAD's starts, 4 came from the forms that like dopants or hosts take.", "r²SCAN+rVV10_change_in_the_bonds_far_from_them_A": 0.01, "that_change_in_each_layer_from_the_top_A": [0.54, 0.19, 0.07, 0.03, 0.01, 0.01], "solution_energy_eV_per_Ge": {"r²SCAN+rVV10": 0.448, "r²SCAN": 0.532, "PBEsol": 0.48, "LDA": 0.539, "one-shot HSE06": 0.651, "methods_agree_on_the_sign": "yes"}, "change_from_the_undoped_film_in_the_top's_vacuum_over_the_bottom's_eV": {"r²SCAN+rVV10": -0.2, "r²SCAN": -0.2, "PBEsol": -0.17, "LDA": -0.18}, "the_film's_own_edges_eV": {"r²SCAN+rVV10": {"top": {"ionisation_energy": 6.62, "electron_affinity": 2.73}, "bottom": {"ionisation_energy": 6.84, "electron_affinity": 2.95}, "gap": 3.89}, "one-shot HSE06": {"top": {"ionisation_energy": 7.38, "electron_affinity": 2.28}, "bottom": {"ionisation_energy": 7.59, "electron_affinity": 2.5}, "gap": 5.09}}, "r²SCAN+rVV10_sites": [{"what": "Ge", "depth_under_the_top_layer_A": 0.22, "coordination": 4.8, "bond_A": 1.85, "bader_charge_e": 2.46}]}, "in the second layer": {"search": "PET-MAD relaxed 180 starts, of which 0 left the phase, and r²SCAN+rVV10 relaxed 3. Of PET-MAD's starts, 6 came from the forms that like dopants or hosts take. The others ended +0.08 and +0.09 eV from this one.", "r²SCAN+rVV10_change_in_the_bonds_far_from_them_A": 0.03, "that_change_in_each_layer_from_the_top_A": [0.12, 0.23, 0.11, 0.05, 0.02, 0.01], "solution_energy_eV_per_Ge": {"r²SCAN+rVV10": 1.13, "r²SCAN": 1.103, "PBEsol": 0.994, "LDA": 1.04, "one-shot HSE06": 1.101, "methods_agree_on_the_sign": "yes"}, "change_from_the_undoped_film_in_the_top's_vacuum_over_the_bottom's_eV": {"r²SCAN+rVV10": -0.09, "r²SCAN": -0.09, "PBEsol": -0.08, "LDA": -0.09}, "the_film's_own_edges_eV": {"r²SCAN+rVV10": {"top": {"ionisation_energy": 6.74, "electron_affinity": 2.8}, "bottom": {"ionisation_energy": 6.84, "electron_affinity": 2.9}, "gap": 3.93}, "one-shot HSE06": {"top": {"ionisation_energy": 7.49, "electron_affinity": 2.39}, "bottom": {"ionisation_energy": 7.59, "electron_affinity": 2.48}, "gap": 5.1}}, "r²SCAN+rVV10_sites": [{"what": "Ge", "depth_under_the_top_layer_A": 2.93, "coordination": 5.5, "bond_A": 1.92, "bader_charge_e": 2.49}]}, "in the middle": {"search": "PET-MAD relaxed 181 starts, of which 0 left the phase, and r²SCAN+rVV10 relaxed 3. Of PET-MAD's starts, 7 came from the forms that like dopants or hosts take. The others ended +0.02 and +0.03 eV from this one.", "r²SCAN+rVV10_change_in_the_bonds_far_from_them_A": 0.05, "that_change_in_each_layer_from_the_top_A": [0.04, 0.06, 0.11, 0.22, 0.09, 0.03], "solution_energy_eV_per_Ge": {"r²SCAN+rVV10": 1.172, "r²SCAN": 1.136, "PBEsol": 1.026, "LDA": 1.083, "one-shot HSE06": 1.132, "methods_agree_on_the_sign": "yes"}, "change_from_the_undoped_film_in_the_top's_vacuum_over_the_bottom's_eV": {"r²SCAN+rVV10": 0.03, "r²SCAN": 0.03, "PBEsol": 0.02, "LDA": 0.03}, "the_film's_own_edges_eV": {"r²SCAN+rVV10": {"top": {"ionisation_energy": 6.84, "electron_affinity": 3.15}, "bottom": {"ionisation_energy": 6.83, "electron_affinity": 3.14}, "gap": 3.69}, "one-shot HSE06": {"top": {"ionisation_energy": 7.59, "electron_affinity": 2.74}, "bottom": {"ionisation_energy": 7.58, "electron_affinity": 2.73}, "gap": 4.85}}, "r²SCAN+rVV10_sites": [{"what": "Ge", "depth_under_the_top_layer_A": 9.56, "coordination": 5.6, "bond_A": 1.924, "bader_charge_e": 2.5}]}}, "r²SCAN+rVV10_structure_with_the_dopants_in_the_top_layer": {"cell_A": [[6.726, 0.0, 0.0], [3.239, 6.537, 0.0], [0.0, 0.0, 32.0]], "fractional_positions": {"O": "0.4525 0.8791 0.7809; 0.8700 0.0239 0.7648; 0.3584 0.5286 0.7645; 0.0148 0.3364 0.7620; 0.4727 0.2084 0.7260; 0.0203 0.6909 0.7217; 0.6537 0.6187 0.7150; 0.2855 0.9415 0.7019; 0.7871 0.2275 0.6868; 0.1444 0.3602 0.6777; 0.6881 0.9032 0.6702; 0.3733 0.5386 0.6617; 0.0979 0.8982 0.6343; 0.7905 0.5525 0.6302; 0.3510 0.0734 0.6224; 0.6931 0.2202 0.6095; 0.1100 0.5621 0.5917; 0.4569 0.7114 0.5808; 0.0111 0.2380 0.5719; 0.7039 0.8833 0.5624; 0.4233 0.2520 0.5416; 0.1043 0.9031 0.5319; 0.6621 0.4308 0.5254; 0.0120 0.5610 0.5136; 0.4154 0.9346 0.4932; 0.7665 0.0730 0.4815; 0.3203 0.5982 0.4745; 0.0102 0.2437 0.4627; 0.7323 0.6153 0.4451; 0.4110 0.2665 0.4340; 0.9723 0.7906 0.4274; 0.3249 0.9176 0.4152; 0.7145 0.3078 0.3946; 0.0750 0.4356 0.3835; 0.6270 0.9641 0.3761; 0.3188 0.6064 0.3638; 0.0386 0.9830 0.3480; 0.7211 0.6324 0.3353; 0.2783 0.1574 0.3285; 0.6333 0.2701 0.3164; 0.0299 0.6712 0.2969; 0.3798 0.8091 0.2860; 0.9316 0.3346 0.2796; 0.6143 0.9756 0.2568; 0.3461 0.3357 0.2455; 0.0378 0.0088 0.2361; 0.5780 0.5188 0.2330; 0.9530 0.6487 0.2191", "Hf": "0.2019 0.8487 0.7530; 0.4994 0.2224 0.6571; 0.4644 0.7632 0.6507; 0.8141 0.5715 0.5632; 0.7777 0.1200 0.5489; 0.1275 0.9319 0.4647; 0.0847 0.4829 0.4520; 0.4318 0.2974 0.3673; 0.3955 0.8431 0.3524; 0.7444 0.6619 0.2643; 0.6969 0.2208 0.2554", "Zr": "0.7103 0.3524 0.7430; 0.6588 0.8872 0.7381; 0.0147 0.6736 0.6514; 0.9978 0.2061 0.6392; 0.3416 0.0182 0.5550; 0.3021 0.5669 0.5423; 0.6496 0.3819 0.4570; 0.6101 0.9291 0.4435; 0.9577 0.7467 0.3586; 0.9147 0.2983 0.3456; 0.2562 0.1130 0.2635; 0.2081 0.6629 0.2460", "Ge": "0.1900 0.4166 0.7355"}}, "run_times": ["a crystal's r²SCAN+rVV10 relaxation in VASP, with steps from PET-MAD, 2 runs (12 atoms): 255 to 473 s each on 16 vCPUs (AMD EPYC).", "a search of the faces with the learned potential PET-MAD, 2 runs (72 atoms): 281 to 416 s each on 16 vCPUs (AMD EPYC, Intel Xeon).", "a film's r²SCAN+rVV10 relaxation in VASP, with steps from PET-MAD, 8 runs (72 atoms): 932 to 1,807 s each on 16 vCPUs (AMD EPYC, Intel Xeon).", "a search of the dopants' sites with the learned potential PET-MAD, 6 runs (72 atoms): 123 to 272 s each on 32 vCPUs (AMD EPYC, Intel Xeon).", "a search of the dopants' sites with the learned potential PET-MAD, 5 runs (72 atoms): 40 to 83 s each on 8 vCPUs (AMD EPYC, Intel Xeon).", "a film's single points in VASP, in r²SCAN+rVV10, r²SCAN, PBEsol and the LDA, with Bader's charges by critic2, 4 runs (72 atoms): 1,136 to 1,475 s each on 16 vCPUs (AMD EPYC, Intel Xeon).", "a film's one-shot HSE06 single point in VASP, after one in r²SCAN+rVV10, 4 runs (72 atoms): 952 to 1,669 s each on 32 vCPUs (AMD EPYC).", "a crystal's single points in VASP, in r²SCAN+rVV10, r²SCAN, PBEsol and the LDA, with Bader's charges by critic2, 2 runs (6 to 12 atoms): 233 to 253 s each on 8 vCPUs (AMD EPYC).", "a crystal's one-shot HSE06 single point in VASP, after one in r²SCAN+rVV10, 3 runs (6 to 12 atoms): 135 to 269 s each on 8 vCPUs (AMD EPYC).", "a crystal's r²SCAN+rVV10 relaxation in VASP, with steps from PET-MAD (6 atoms): 334 s on 8 vCPUs (AMD EPYC).", "a crystal's single points in VASP, in r²SCAN+rVV10, r²SCAN, PBEsol and the LDA, with Bader's charges by critic2 (12 atoms): 176 s on 16 vCPUs (AMD EPYC)."]}